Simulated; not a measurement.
{"formula": "GdFeO3", "space_group": "Pnma", "property": "relaxed structure and ground state", "method": {"name": "vdW-DF2", "program": "VASP 6.6.1", "in_general": "The crystal is relaxed with density functional theory in VASP, a plane-wave PAW code, using vdW-DF2, a nonlocal van der Waals functional, with spin. DFT starts from a learned potential's guess (PET-MAD or PET-OMat) where that lies near the starting structure, and from the starting structure too where the guess goes far. A few collinear magnetic orders are tried wherever a moment survives, and the relaxation keeps the starting symmetry unless such an order lowers it. All this is at 0 K, for perfectly ordered crystals, without zero-point energy, spin–orbit coupling or a Hubbard U. VASP gives the energies, forces and stresses, and our own optimiser moves the atoms and the cell, with the stress corrected for the finite cutoff.", "caveats": ["This functional's exchange is a GGA's, which makes a magnetic insulator's gap far too narrow, or closes it. In our test rev-vdW-DF2 gave NiCl₂ 1.0 eV, where HSE06 gave 4.2."]}, "notes": ["This functional's exchange is a GGA's, which makes a magnetic insulator's gap far too narrow, or closes it. In our test rev-vdW-DF2 gave NiCl₂ 1.0 eV, where HSE06 gave 4.2."], "structure": {"cell": {"a": 6.187, "b": 7.472, "c": 5.396}, "sites": [["Gd", "4c", 0.0903, 0.25, 0.4852], ["Fe", "4a", 0, 0, 0], ["O", "4c", 0.4536, 0.25, 0.615], ["O", "8d", 0.1597, 0.5496, 0.7103]], "relaxed_in": "vdW-DF2", "starting_structure": "a measured one from the Crystallography Open Database", "before_relaxation": {"space_group": "Pnma", "cell": {"a": 5.609, "b": 7.669, "c": 5.349}, "sites": [["Gd", "4c", 0.0629, 0.25, 0.4846], ["Fe", "4a", 0, 0, 0], ["O", "4c", 0.4569, 0.25, 0.6116], ["O", "8d", 0.1979, 0.5521, 0.696]]}}, "values": {"volume_Å3_per_atom": 12.47, "density_g_per_cm3": 6.95, "formation_energy_eV_per_atom": -2.685, "band_gap_eV": 0.38, "least_direct_gap_eV": 0.46, "magnetic_order": "antiferromagnetic", "net_spin_moment_μB_per_formula_unit": 0.0, "largest_atomic_spin_moment_μB": 6.8}, "measured": ["Measured at an unlisted temperature: a = 5.609 Å, b = 7.669 Å and c = 5.349 Å (Blasco et al., Journal of Solid State Chemistry 179, 898, 2006; COD 1528359). The relaxed volume is 8.4% larger. In the measured cell, the relaxed fractional coordinates put every atom within 0.23 Å of its measured place. One Fe atom's nearest neighbours in the measured crystal include O at 2.03 Å, and in the relaxed one those two lie 2.42 Å apart, while another O has come from 2.01 to 1.89 Å."], "notes_on_the_results": {"notes": ["Relaxed GdFeO₃: space group Pnma, 20 atoms in the primitive cell, 12.47 Å³ per atom, 6.95 g/cm³", "Neighbours: Gd has 8 O at 2.32 to 2.61 Å [1 more O at 3.35 Å]. Fe has 6 O (2 at 1.89, 2 at 1.99 and 2 at 2.42 Å) [FeO₆ octahedron, uneven bonds, angles 83 to 97°]. O1 has 2 Fe at 1.99 Å (140° apart) and 2 Gd at 2.32 and 2.35 Å. O2 has 2 Fe at 1.89 and 2.42 Å and 3 Gd (1 at 2.40, 1 at 2.58 and 1 at 2.61 Å). The shortest Gd–Fe distance is 3.15 Å, Fe–Fe 3.74 Å and Gd–Gd 3.90 Å.", "Formation energy: −2.685 eV per atom, from hcp Gd (space group P6_3/mmc, antiferromagnetic in vdW-DF2, unlike the real metal), ferromagnetic bcc Fe (space group Im-3m) and O₂ molecules.", "Magnetism: undecided, since the lowest states are too close to rank with confidence. One has a net moment of 3.5 μB per formula unit, and the results here are for another, which is antiferromagnetic, with no net moment. Fe spins are opposed in all of the Fe–Fe pairs at 3.74 Å and in all at 4.10 Å. Gd spins are opposed in all of the Gd–Gd pairs at 3.90 Å and in all at 4.00 Å. The spins form (011) layers 1.2 Å apart, two up and two down. The pairs of Fe spins that O bridges at over 140° are Fe–O–Fe at 4.10 Å (144°), all opposed. The moments within atomic spheres, whose radii are about 0.4 of each atom's shortest bond and so grow with it, are Gd ±6.80, Fe ±2.43, O2 ±0.04 μB.", "This is the lowest state found from 47 collinear starts. On the structure relaxed from parallel spins, rougher runs with fewer k-points give the states these energies in meV per Gd or Fe atom, by the share of pairs that are opposed: this order (all of Fe–Fe at 3.74 Å, all at 4.10 Å, all of Gd–Gd at 3.91 Å and all at 3.99 Å), −36; all of Fe–Fe at 3.74 Å, all at 4.10 Å, all of Gd–Gd at 3.91 Å and none at 3.99 Å, −35; all of Fe–Fe at 3.74 Å, all at 4.10 Å, none of Gd–Gd at 3.91 Å and all at 3.99 Å, −35; Fe opposed to Gd, −7.7; parallel, 0. With each relaxed and with the full k-points, this state lies 37 meV per Gd or Fe atom below parallel spins. The list leaves out further states, from −35 up. In the list, the state at −7.7 is a metal.", "Band gap (vdW-DF2): 0.38 eV, indirect, from the zone-boundary point k = (0, 0.5, 0.5) to Γ. The least direct gap is 0.46 eV, at a point near k = (0.03, 0.3, 0.11). Here k is in the reciprocal axes of the conventional cell."]}, "run_times": {"this_calculation": ["VASP, vdW-DF2 single point, 54 runs (spin-polarised): from 3.6 min (20 atoms, 48 k-points, light settings) to 1.7 h (20 atoms, 72 k-points) on 32 vCPUs, summing to 25 h.", "The learned potential PET-OMat, finite-difference Hessian to precondition DFT's relaxation, 5 runs (20 atoms): 8 to 15 s each on 4 vCPUs, summing to 53 s.", "VASP, vdW-DF2 relaxation, 5 runs (20 atoms, spin-polarised): from 22 min (54 k-points, 7 steps) to 4.7 h (54 k-points, 10 steps) on 32 vCPUs, summing to 8.6 h.", "VASP, vdW-DF2 single point with band energies (20 atoms, 72 k-points, bands at 303 k-points, spin-polarised): 1.7 h on 32 vCPUs (Intel Xeon).", "Together these used 1127 vCPU-hours."]}}